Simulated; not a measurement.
{"formula": "In7Sn3", "space_group": "C2/m", "property": "electric field gradients and quadrupole couplings", "method": {"name": "r²SCAN", "program": "dft", "known_error": "In our tests on 74 crystals, 83 quadrupole couplings of various elements lay typically 10% from the measured ones, and within 25% four times in five, though small ones can be far off."}, "notes": ["The gradients are for atoms at rest. Vzz is the tensor's principal value of largest size. A coupling is the size of eQVzz/h, for the isotope's tabulated quadrupole moment Q (Stone, IAEA, INDC(NDS)-0833, 2021). A site's number counts its element's sites in the structure's order.", "Spin–orbit coupling is left out, which can move the gradients at and beside In and Sn. In our tests it moved some heavy elements' by next to nothing, and Bi's in Bi₂Se₃ by over half.", "The remaining notes are on the crystal's structure and ground state.", "r²SCAN puts grey tin, the reference for Sn, about 0.1 eV per atom too far below white tin, the metal (against the real difference in Mehl et al., arXiv:2010.07168). So a metal's formation energy can be about 0.1 eV too high for each Sn atom, as our fit to measured intermetallics also finds, with a wide scatter. That changes its energy above the hull only where elemental Sn is a competing phase."], "caution": "Some of these results are doubtful; see the notes after them.", "values": {"sites": {"In1": {"Vzz_1e21_V_per_m2": 5.72, "asymmetry": 0.02, "Vzz_axis": "at 76° to its shortest bond (to In)", "isotope": "115In", "quadrupole_coupling_size_MHz": 107, "highest_NQR_line_MHz": 17.8}, "In2": {"Vzz_1e21_V_per_m2": 3.01, "asymmetry": 0.94, "Vzz_axis": "at 40° to its shortest bond (to Sn)", "isotope": "115In", "quadrupole_coupling_size_MHz": 56.2, "highest_NQR_line_MHz": 8.66}, "In3": {"Vzz_1e21_V_per_m2": 6.21, "asymmetry": 0.87, "Vzz_axis": "at 83° to its shortest bond (to In)", "isotope": "115In", "quadrupole_coupling_size_MHz": 116, "highest_NQR_line_MHz": 18.1}, "In4": {"Vzz_1e21_V_per_m2": -4.02, "asymmetry": 0.85, "Vzz_axis": "at 50° to its shortest bond (to Sn)", "isotope": "115In", "quadrupole_coupling_size_MHz": 75.1, "highest_NQR_line_MHz": 11.8}, "Sn1": {"Vzz_1e21_V_per_m2": 10.7, "asymmetry": 0.23}, "Sn2": {"Vzz_1e21_V_per_m2": 5.27, "asymmetry": 0.62}}}, "structure": {"cell": {"a": 18.284, "b": 4.365, "c": 7.18, "beta": 101.98}, "sites": [["In", "2a", 0, 0, 0], ["In", "4i", 0.1721, 0, 0.5249], ["In", "4i", 0.3675, 0, 0.7973], ["In", "4i", 0.4323, 0, 0.232], ["Sn", "2c", 0, 0, 0.5], ["Sn", "4i", 0.2636, 0, 0.1551]], "relaxed_in": "r²SCAN", "starting_structure": "a calculated one from the Alexandria database"}, "ground_state": {"method": "r²SCAN", "program": "dft", "energy_above_hull_meV_per_atom": 60, "magnetic_order": "none"}, "notes_on_the_results": {"notes": ["By Löwdin's projections, In1's p orbital along the axis of Vzz holds 0.52 electrons, and the two across it 0.59 each on average; In3's p orbital along the axis of Vzz holds 0.47 electrons, and the two across it 0.57 each on average; In4's p orbital along the axis of Vzz holds 0.63 electrons, and the two across it 0.58 each on average. These counts move charge from anions to cations, so they compare only between sites with like neighbours, and to about 0.03 electron. In our tests an imbalance of under 0.2 electron followed the gradient poorly.", "At Sn1 and Sn2, a coarser mesh of k-points may change the gradient by up to a quarter, or by 0.04 × 10²¹ V/m² where it is small.", "Where the asymmetry is near 1, Vzz's sign and axis say little.", "The remaining notes are on the crystal's structure and ground state.", "The crystal's relaxation moved far from the starting structure."]}, "run_times": {"this_property": ["r²SCAN single point with electric field gradients, 2 runs (10 atoms): 18 s (756 k-points) and 37 s (1,600 k-points) on 16 vCPUs (AMD EPYC).", "r²SCAN single point (10 atoms, 360 k-points): 15 s on 16 vCPUs (AMD EPYC).", "Together these used 19 vCPU-minutes."]}}